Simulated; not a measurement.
{"formula": "Sr2CdGe2OS6", "space_group": "P-42_1m", "property": "relaxed structure and ground state", "method": {"name": "r²SCAN+rVV10", "program": "dft", "in_general": "The crystal is relaxed with density functional theory in a plane-wave PAW code, using r²SCAN+rVV10, with spin. That is r²SCAN, a meta-GGA functional, with the nonlocal rVV10 term for dispersion forces. DFT starts from a learned potential's guess (PET-MAD or PET-OMat) where that lies near the starting structure, and from the starting structure too where the guess goes far. A few collinear magnetic orders are tried wherever a moment survives, and the relaxation keeps the starting symmetry unless such an order lowers it. All this is at 0 K, for perfectly ordered crystals, without zero-point energy, spin–orbit coupling or a Hubbard U."}, "structure": {"cell": {"a": 9.609, "c": 6.202}, "sites": [["Sr", "4e", 0.155, 0.655, 0.4873], ["Cd", "2a", 0, 0, 0], ["Ge", "4e", 0.3756, 0.8756, 0.097], ["O", "2c", 0, 0.5, 0.785], ["S", "4e", 0.3656, 0.8656, 0.7508], ["S", "8f", 0.0625, 0.1835, 0.7314]], "relaxed_in": "r²SCAN+rVV10", "starting_structure": "a measured one from the Crystallography Open Database", "before_relaxation": {"space_group": "P-42_1m", "cell": {"a": 9.608, "c": 6.208}, "sites": [["Sr", "4e", 0.1563, 0.6563, 0.4885], ["Cd", "2a", 0, 0, 0], ["Ge", "4e", 0.3757, 0.8757, 0.0952], ["O", "2c", 0, 0.5, 0.7896], ["S", "4e", 0.3658, 0.8658, 0.75], ["S", "8f", 0.0624, 0.1842, 0.734]]}}, "values": {"volume_Å3_per_atom": 23.86, "density_g_per_cm3": 3.72, "formation_energy_eV_per_atom": -1.424, "cohesive_energy_eV_per_atom": 4.31, "band_gap_eV": 2.91, "least_direct_gap_eV": 2.99, "magnetic_order": "none"}, "measured": ["The calculation began from the structure of COD 7245028 (Tian et al., RSC Advances, 2022, doi:10.1039/D2RA02605H)."], "notes_on_the_results": {"notes": ["Relaxed Sr₂CdGe₂OS₆: space group P-42_1m, 24 atoms in the primitive cell, 23.86 Å³ per atom, 3.72 g/cm³", "Neighbours: Sr has 1 O at 2.80 Å and 7 S at 3.01 to 3.30 Å. Cd has 4 S at 2.50 Å [CdS₄ tetrahedron, angles 96 to 116°]. Ge has 1 O at 1.84 Å and 3 S (1 at 2.15 and 2 at 2.21 Å) [GeOS₃ tetrahedron, angles 100 to 117°]. O has 2 Ge at 1.84 Å (133° apart) and 2 Sr at 2.80 Å. S1 has 1 Ge at 2.15 Å and 3 Sr (2 at 3.15 and 1 at 3.30 Å). S2 has 1 Ge at 2.21 Å, 1 Cd at 2.50 Å (Ge–S–Cd 109°) and 2 Sr at 3.01 and 3.05 Å. The shortest Ge–Ge distance is 3.38 Å, Sr–Ge 3.73 Å and Cd–Ge 3.85 Å.", "Formation energy: −1.424 eV per atom, from fcc Sr (space group Fm-3m, ferromagnetic in r²SCAN+rVV10, unlike the real metal; the moments lower it by about 8 meV per atom), hcp Cd (space group P6_3/mmc), Ge (space group Fd-3m), O₂ molecules and orthorhombic S₈ (space group Fddd).", "Magnetism: no moments survive from a start with parallel spins.", "Band gap (r²SCAN+rVV10): 2.91 eV, indirect, from Z to Γ. The least direct gap is 2.99 eV, at Γ."]}, "run_times": {"this_calculation": ["The learned potential PET-MAD, first guess at the structure, which DFT may not use (24 atoms): 12 s on 4 vCPUs (AMD EPYC).", "r²SCAN+rVV10 single point (24 atoms, 16 k-points, spin-polarised): 83 s on 4 vCPUs (Intel Xeon).", "r²SCAN+rVV10 single point (24 atoms, 72 k-points): 18 s on 16 vCPUs (Intel Xeon).", "r²SCAN+rVV10 relaxation (24 atoms, 16 k-points, 6 steps): 15 s on 16 vCPUs (AMD EPYC).", "r²SCAN+rVV10 single point with band energies, 2 runs (24 atoms, 16 k-points): 15 s (bands at 23 k-points) and 19 s (bands at 36 k-points) on 16 vCPUs (AMD EPYC).", "Together these used 24 vCPU-minutes."]}}